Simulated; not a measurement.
{"formula": "Co3Pa(BO3)4", "space_group": "C2", "property": "effective masses", "method": {"name": "r²SCAN+U without spin–orbit coupling or phonons, as the bare bands' conductivity masses, averaged over each edge's carriers at 300 K", "program": "The DFT code and BoltzTraP2 26.3.1"}, "notes": ["A carrier's mass is the harmonic mean over directions.", "The distance to the next band is the least at one k-point, among the states within 0.1 eV of the edge.", "The moments are held in their order, which a real crystal may have lost at 300 K. Another order, even of nearly the same energy, can halve or double a heavy mass.", "Values are capped at 50 mₑ. A heavier mass is only rough, and the interpolation's noise can make it far too light.", "These masses can depend strongly on the U, and with the same U two codes differed by a quarter in one of our tests. Real carriers in such a crystal may hop as small polarons, which are left out.", "In reality an actinide's 5f bands are much changed by spin–orbit coupling and by correlation, which are left out, so the figures for any edge that is made of them are only a rough guide.", "The remaining notes are on the crystal's structure and ground state.", "Few compounds of Pa have been made, so a missing competing phase is likelier than usual.", "In our tests on oxides, the gap in r²SCAN with a U missed measured ones by 0.5 eV on average, and was about as often too wide as too narrow.", "r²SCAN+U can choose the wrong magnetic order, or give one to a crystal that really has none.", "With a U, an order of the d orbitals can distort a crystal far more than it really does."], "caution": "Some of these results are doubtful; see the notes after them.", "structure": {"cell": {"a": 7.899, "b": 9.293, "c": 6.025, "beta": 114.28}, "sites": [["Co", "2a", 0, 0, 0], ["Co", "4c", 0.2144, 0.3328, 0.5309], ["Pa", "2a", 0, 0.5973, 0], ["B", "2b", 0, 0.0534, 0.5], ["B", "2b", 0, 0.6042, 0.5], ["B", "4c", 0.2249, 0.2868, 0.0524], ["O", "2b", 0, 0.1985, 0.5], ["O", "2b", 0, 0.4619, 0.5], ["O", "4c", 0.06, 0.9795, 0.3448], ["O", "4c", 0.0847, 0.6752, 0.3718], ["O", "4c", 0.1658, 0.3893, 0.1685], ["O", "4c", 0.1755, 0.8256, 0.0783], ["O", "4c", 0.216, 0.1386, 0.0657]], "relaxed_in": "r²SCAN+U (U = 2.3 eV on Co)", "starting_structure": "a calculated one from the Alexandria database"}, "values": {"electron_mass_mₑ": "over 50", "electron_masses_by_direction_mₑ": {"along a": "over 50", "along b": "over 50", "normal to the ab plane": "over 50"}, "electron_density_of_states_mass_mₑ": 21, "effective_density_of_conduction_states_at_300_K_per_cm3": 2.3e+21, "distance_to_the_next_conduction_band_of_its_spin_eV": 0.15, "hole_mass_mₑ": 7.3, "hole_masses_by_direction_mₑ": {"along b": 4.0, "along a": 6.6, "normal to the ab plane": "over 50"}, "hole_density_of_states_mass_mₑ": 7.3, "effective_density_of_valence_states_at_300_K_per_cm3": 5e+20, "distance_to_the_next_valence_band_of_its_spin_eV": 0.0}, "ground_state": {"method": "r²SCAN+U", "program": "dft", "energy_above_hull_meV_per_atom": 117, "magnetic_order": "antiferromagnetic", "kind_of_order_is_decided_in_this_method": false}, "notes_on_the_results": {"notes": ["Electrons: 73 mₑ along a, 100 along b and 20000 normal to the ab plane, with a harmonic mean of 130. Their density-of-states mass, with all bands and valleys, is 20.6 mₑ. At the edge's own wavevector, the next band of its spin lies 0.18 eV higher. Among the states within 0.1 eV of the edge, that vertical distance falls to about 0.15 eV.", "Holes: 4.04 mₑ along b, 6.59 along a and 100 normal to the ab plane, with a harmonic mean of 7.34. Their density-of-states mass, with all bands and valleys, is 7.33 mₑ. At the edge's own wavevector, the next band of its spin lies 0.03 eV lower. Among the states within 0.1 eV of the edge, that vertical distance falls to zero.", "HSE06 puts a band edge in another valley, so the masses may differ from these.", "The gap of these bands, 1.02 eV, is well under HSE06's, 2.01, but HSE06 can overstate the gaps of such compounds, so either may be the nearer.", "The magnetic cell is twice as large as the crystal's primitive cell. That folds the bands, so the next band can be the same one, brought from another wavevector.", "The remaining notes are on the crystal's structure and ground state.", "The crystal's relaxation began in space group R32 with 20 atoms in the primitive cell, and didn't keep that symmetry."], "on_the_method": {"known_error": "We have no test on magnets or on bands as narrow as its electrons' and holes', whose masses depend strongly on the functional and the U, and whose real carriers often hop as small polarons."}}, "run_times": {"this_property": ["r²SCAN+U single point with band energies, 4 runs (40 atoms, 96 k-points, spin-polarised): from 5.6 min (bands at 44 k-points) to 17 min (bands at 320 k-points) on 16 vCPUs (Intel Xeon), summing to 47 min.", "BoltzTraP2, band interpolation and Boltzmann transport (40 atoms, 16 bands, 232 irreducible k-points): 7 s on 4 vCPUs (Intel Xeon).", "Together these used 13 vCPU-hours."]}}